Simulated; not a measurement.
{"formula": "Li2CdUSe4", "space_group": "P2/m", "property": "band gap", "method": {"name": "HSE06, without phonons or spin–orbit coupling", "program": "dft", "known_error": "We have no test on such magnets, and in our tests on four magnetic dioxides of actinides HSE06 missed the measured gap by 0.3 eV on average."}, "notes": ["The least direct gap is taken within one spin.", "HSE06's band edges were sought on its k-mesh, at points where the ground state's bands lie at or near their edges, and where its own levels pointed to a narrower gap. So a place that symmetry doesn't fix is usually taken from those bands, and is only rough.", "HSE06 with spin–orbit coupling isn't set up here for magnets.", "Spin–orbit coupling, which is left out, splits a partly filled f shell, and may change this gap markedly.", "Coordinates of k are in the reciprocal axes of the conventional cell.", "The remaining notes are on the crystal's structure and ground state.", "A partly filled 5f shell has several states in r²SCAN, and a calculation can end in one that is up to 0.1 eV per atom above the lowest, with another gap and another ranking of the magnetic orders.", "The ground state's moments on uranium are the spins alone, without the orbital moments that spin–orbit coupling brings. The real moments on uranium, and their order, may be quite different, or they may vanish.", "r²SCAN puts the filled 5f levels of uranium too high and the empty ones too low, so the real gap may be much wider than r²SCAN's.", "r²SCAN can choose the wrong magnetic order, or give one to a crystal that really has none."], "caution": "The crystal's structure or ground state is in some doubt; see the notes after the results.", "structure": {"cell": {"a": 6.858, "b": 4.093, "c": 6.909, "beta": 109.52}, "sites": [["Li", "1a", 0, 0, 0], ["Li", "1e", 0.5, 0.5, 0], ["Cd", "1f", 0, 0.5, 0.5], ["U", "1g", 0.5, 0, 0.5], ["Se", "2m", 0.2475, 0, 0.7458], ["Se", "2n", 0.2542, 0.5, 0.2402]], "relaxed_in": "r²SCAN", "starting_structure": "a calculated one from the Alexandria database"}, "values": {"band_gap_eV": 2.12, "gap_type": "indirect", "valence_top_at": "near k = (0.33, 0.2, 0.33)", "conduction_bottom_at": "zone-boundary point k = (0, 0.5, 0)", "least_direct_gap_eV": 2.17, "least_direct_gap_at": "zone-boundary point k = (0, 0.5, 0)", "band_gap_with_spin_orbit_eV": null}, "ground_state": {"method": "r²SCAN", "program": "dft", "energy_above_hull_meV_per_atom": 35, "band_gap_eV": 0.44, "magnetic_order": "ferromagnetic", "kind_of_order_is_decided_in_this_method": false}, "notes_on_the_results": {"notes": ["Both edges belong to the majority spin.", "The remaining notes are on the crystal's structure and ground state.", "The magnetic order is undecided, since the states that were compared may fill their orbitals differently.", "The gap depends on the magnetic order: on the k-points of the final runs in r²SCAN, an order with opposed spins at +15.1 meV per U has a gap about 0.3 eV wider than the given order's."]}, "run_times": {"this_property": ["HSE06 single point with band energies, 3 runs (8 atoms, 45 k-points, spin-polarised): from 3.0 min (bands at 2 k-points) to 18 min (bands at 8 k-points) on 16 vCPUs (Intel Xeon), summing to 24 min.", "PBEsol+U single point, 3 runs (8 atoms, 18 k-points, spin-polarised): 12 to 67 s each on 4 vCPUs (Intel Xeon), summing to 1.8 min.", "PBEsol+U search for the lowest filling of the orbitals (8 atoms, 18 k-points, spin-polarised, light settings): 3.6 min on 4 vCPUs (Intel Xeon).", "Together these used 6.9 vCPU-hours."]}}